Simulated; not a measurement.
{"fragment": "CHOH", "formula": "CH2O", "covered_by": "Cl*, 8 in the cell, or 7.8 a nm²", "face": "Ir(111)", "about": "Part of a network of reactions for the thermal atomic layer deposition of Ir on itself. The slab was cut from the crystal at rev-vdW-DF2's lattice (a = 3.859 Å), and is 11.1 Å thick, with its lowest 67% of atoms held. In rev-vdW-DF2's tests of this slab with Cl, CO and an adatom, a finer k-mesh than the energies' moved an energy of adsorption by up to 0.02 eV (1.0%), a wider cell (where the site was the same) by 0.05 eV (2.3%), and more held layers by 0.06 eV (2.9%), where the percentages are of those energies' mean size.", "method": "Plane-wave PAW DFT in our DFT code. rev-vdW-DF2 made the structures and vibrations, from starts that learned potentials proposed, and r²SCAN+rVV10, optB88-vdW and RPBE are single points on those structures. optB88-vdW is close kin to rev-vdW-DF2, so their agreement shows little. RPBE has no dispersion, so it binds large fragments too weakly, to the slab and to each other. A star marks what is adsorbed. Energies are electronic, with no zero-point energy unless they say so. PET-MAD ran with D3 dispersion. The slab is Ir96, with its lowest 64 atoms held, in a cell of 1.03 nm² by 27.5 Å, with a dipole correction. Its k-mesh is 2×2 shifted for structures and 3×3 shifted for energies, which are extrapolated from a Gaussian smearing of 0.2 eV. Each energy had a search for lower electronic states. rev-vdW-DF2's also tested for a magnet, and the other methods have spin only where it found one. In a bond or a structure the slab's atoms are marked (s) and the layer's (l), and z is from the slab's highest atom under the layer alone. Atoms count as bonded within 1.22 times the sum of their covalent radii plus 0.1 Å, and hollows of different stacking aren't told apart. Wavenumbers are with the slab held still, so by the reduced mass the stretch of a bond to one of its atoms is too low, by up to about half where that atom is much the lighter. The layer is held still too, so the stretch of a heavy atom's bond to one of its light atoms can be several times too low. The layer's copies are spectators, and whatever the equation names is added to them. Every structure has that same count, which stay whole on the slab but are arranged anew, and its energy is taken against the layer alone, as its own search arranged it, which needn't be the lowest way. What is added can squeeze the spectators into the rest of a small cell, which can cost more than on a wide face at this coverage. Only a metal atom that is added, bare or in a complex, may bond to spectators, and not if one of its ligands is their like. Any other bond to one counts as another species, and so as another step. Whether such a layer would form, or last at a process's temperature, isn't tested here.", "the_layer_alone_in_rev-vdW-DF2": {"copies_by_their_bonds": {"Cl to 1 Ir": 4, "Cl to 3 Ir": 4}}, "known_errors": ["Against 9 binding energies of H, O and small molecules on Ru, Rh and Ir, derived from measurements, the mean absolute error was 0.33 eV (29% of the mean size) in rev-vdW-DF2, 0.49 (43%) in r²SCAN+rVV10, 0.33 (29%) in optB88-vdW and 0.29 (25%) in RPBE. In rev-vdW-DF2, all of them were too strong. RPBE's error is mostly that of NH₃ and two alkanes, which it binds too weakly or not at all. In rev-vdW-DF2, 7 differences between them of over 0.2 eV (0.61 on average) were 25% off, and 100% had the right sign. So rev-vdW-DF2 missed our pass mark (0.2 eV and 25%, with differences under 50% off and 85% right in sign). Trends between faces are barely tested. No measured case had a halogen, a precursor or a large ligand, or was on Mo or a compound.", "That check is of clean faces. Among spectators only two values were checked, water's binding among O on Ru and CO's barrier to burning among O on Rh (with 0.44 of a layer, against the measured 0.5), and the mean absolute error was 0.18 eV (20% of the mean size) in rev-vdW-DF2, 0.33 (37%) in r²SCAN+rVV10, 0.18 (21%) in optB88-vdW and 0.27 (30%) in RPBE. These are too few for a pass.", "A lower arrangement may exist. A fragment that is no step's reactant has seldom had such a start.", "Of 161 random states and tops on covered faces, a search twice as long from another seed found one lower by over 0.1 eV for 29 (18%), by 1.12 eV at most, and only a higher one for 25. It found one for 1 of the 2 that had none.", "In 14 random cases with no spin in the narrower cells, VASP's r²SCAN+rVV10 gave the saddles' heights over their two ends within 0.008 eV of this program's on average (1.0% of their mean size), and 0.04 eV at worst."], "search": "The learned potential PET-MAD relaxed 72 starts, and then 32 changes to the lowest. Some were set aside, as a spectator rose out of contact with the slab (10 starts); it bonded to a spectator (10 starts). Another learned potential relaxed the lowest again. DFT relaxed 4 of the proposed structures.", "reaction": "CH4(g) + H2O(g) → CHOH* + 2 H2(g)", "its_energy_eV": {"covered": {"rev-vdW-DF2": 1.14, "r²SCAN+rVV10": 1.17, "optB88-vdW": 1.06, "RPBE": 2.02, "range": "0.96 eV, 71% of their mean size (0.11 eV without RPBE)", "signs": "agree"}, "clean": {"rev-vdW-DF2": 0.93, "r²SCAN+rVV10": 0.97, "optB88-vdW": 0.92, "RPBE": 1.55}}, "rise_from_the_clean_face_eV": {"rev-vdW-DF2": 0.21, "r²SCAN+rVV10": 0.2, "optB88-vdW": 0.15, "RPBE": 0.47, "range": "0.32 eV, 124% of their mean size (0.06 eV without RPBE)", "signs": "agree"}, "in_rev-vdW-DF2": {"bonded": "C to 1 Ir", "bonded_on_the_clean_face": "C to 1 Ir", "bonds_to_the_slab_Å": {"C1–Ir(s)": [1.95]}, "own_bonds_Å": {"C1–H2": 1.1, "C1–O3": 1.28, "O3–H4": 1.02}, "bader_charge_e": 0.24, "bader_charges_e": {"C1": 0.65, "H2": 0.11, "O3": -1.1, "H4": 0.59}, "work_function_eV": {"the_layer_alone": 6.01, "with_it": 5.81}, "wavenumbers_cm-1": "89 229 325 337 584 740 966 1244 1363 1401 2749 3020", "to_the_nearest_spectators_Å": ["H4–Cl(l) 1.85", "H2–Cl(l) 2.75", "C1–Cl(l) 2.95"], "structure_Å": "C1 0.00 0.00 2.13; H2 0.52 -0.90 2.49; O3 -0.41 0.70 3.13; H4 -0.91 1.55 2.85; Ir(s) -0.16 0.26 0.21; Cl(l) -1.79 3.09 2.32; Cl(l) 1.90 -3.22 2.00; Cl(l) 2.93 0.31 2.31"}, "run_times": ["a search for a fragment's layers with the learned potential PET-MAD (112 atoms): 2,053 s on 16 vCPUs (AMD EPYC).", "anneals by molecular dynamics, and relaxations with a learned potential, and not DFT (104 atoms): 101 s on one shared H100.", "relaxations with a learned potential, and not DFT, 2 runs (104 to 108 atoms): 1 s each on one shared H100.", "rev-vdW-DF2 relaxation of a slab in our DFT code, 9 runs (104 to 108 atoms): 65 to 345 s each on 16 vCPUs (AMD EPYC, Intel Xeon).", "rev-vdW-DF2 single point on a slab in our DFT code, with a search for lower electronic states, 3 runs (104 to 108 atoms): 75 to 887 s each on 16 vCPUs (AMD EPYC, Intel Xeon).", "a search for a fragment's poses with the learned potential PET-MAD (100 atoms): 173 s on 16 vCPUs (AMD EPYC).", "a search for a fragment's poses among spectators with the learned potential PET-MAD (108 atoms): 504 s on 16 vCPUs (AMD EPYC).", "r²SCAN+rVV10 single point on a slab in our DFT code, with a search for lower electronic states, 2 runs (104 to 108 atoms): 242 to 1,102 s each on 16 vCPUs (AMD EPYC, Intel Xeon).", "optB88-vdW single point on a slab in our DFT code, with a search for lower electronic states, 2 runs (104 to 108 atoms): 56 to 121 s each on 16 vCPUs (AMD EPYC).", "RPBE single point on a slab in our DFT code, with a search for lower electronic states, 2 runs (104 to 108 atoms): 60 to 99 s each on 16 vCPUs (AMD EPYC, Intel Xeon).", "rev-vdW-DF2 force constants of an adsorbate by finite differences in our DFT code (108 atoms): 804 s on 16 vCPUs (Intel Xeon)."]}